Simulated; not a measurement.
{"property": "segregation of a dopant, solute or vacancy to a planar fault", "host": "Au", "host_structure": "fcc", "fault": "intrinsic stacking fault on (1 1 1)", "guest": "Mo on a site of Au", "series": ["Guests on sites of Au at the intrinsic stacking fault on (1 1 1) in fcc Au"], "definition": "A segregation energy is that of the cell with the guest at a site, less that with it at the reference, 13.1 Å from the fault's middle. A negative one means that the fault binds the guest.", "method": "r²SCAN, with plane waves and PAW, in a fixed periodic cell of 132 sites, in which the faults lie 26 Å apart and the guest 10.1 Å from its images. The learned potential PET-MAD, which knows no charge, relaxed 15 starts, with the guest or its neighbours pushed off each site. r²SCAN relaxed every atom, from each ideal site, keeping each start's symmetry. The plane waves faded out smoothly about a cutoff of 450 eV, with Gaussian smearing of 0.2 eV, and energies are taken to zero width. It was relaxed on 4×4×1 k-points, and its energy is on 6×6×2. The DFT code's search for lower electronic states ran on each final structure, on the coarser mesh, and included magnetic ones. PBEsol and RPBE repeated the main sites as single points on r²SCAN's structures, at 330 and 330 eV. The structures were scaled by 0.990 for PBEsol and 1.018 for RPBE, which brings the pure host to that functional's own volume. There is no spin–orbit coupling, and no vibration or temperature. Neighbours are listed out to 3.56 Å, or to 1.22 times the nearest one's distance if that is more.", "known_errors": "No segregation energy has been checked directly. The changes that they imply in an intrinsic fault's energy missed their check against four measured alloys of Cu and Ag, with 5 to 10% of solute: all fell, as measured, but the median error was 75% (8 mJ/m²), and the three of Cu fell too far. Wider or longer cells, or denser k-meshes, moved the energies of ten substitutional solutes in nonmagnetic elemental metals by 0.005 eV (5%) on average, and at most by 0.02. Larger cells weren't tried in compounds. A search with three times the starts and no symmetry changed one of 13 cases drawn at random, none of them an interstitial, by over 0.01 eV. That was Ni in TiN, by 0.06, which can leave its site in several directions. A metal's expansion is an estimate, corrected by the finer mesh's stress and a guessed stiffness, and can differ by 0.05 Å from its relaxed structure's.", "doubts": ["Some of these results are doubtful; see the notes after them."], "segregation_energy_on_the_site_nearest_the_fault's_middle_eV": {"r2SCAN": 0.077, "PBEsol": 0.116, "RPBE": 0.077}, "agreement": "The methods agree on the sign. They span 0.039, or 43% of their mean size.", "lowest_site_near_the_fault": {"height_ang": -5.98, "segregation_energy_eV": {"r2SCAN": 0.007, "PBEsol": 0.008, "RPBE": 0.007}}, "sites": [{"height_ang": -1.2, "segregation_energy_eV": {"r2SCAN": 0.077, "PBEsol": 0.116, "RPBE": 0.077}, "r2SCAN": {"without_the_guest": {"stacking": "hexagonal", "neighbours_ang": "6 Au at 2.916, 3 Au at 2.925, 3 Au at 2.935", "bader_charge_e": 0.0}, "neighbours_ang": "6 Au at 2.895, 3 Au at 2.906, 3 Au at 2.914", "move_off_the_site_ang": 0.0, "bader_charge_e": 1.07, "moment_muB": 2.53, "segregation_on_the_coarser_mesh_eV": 0.043}}, {"height_ang": -3.59, "segregation_energy_eV": {"r2SCAN": 0.022, "PBEsol": 0.045, "RPBE": 0.025}, "r2SCAN": {"without_the_guest": {"stacking": "cubic", "neighbours_ang": "9 Au at 2.916, 3 Au at 2.925", "bader_charge_e": 0.0}, "neighbours_ang": "9 Au at 2.894, 3 Au at 2.901", "move_off_the_site_ang": 0.0, "bader_charge_e": 1.08, "moment_muB": 2.46, "segregation_on_the_coarser_mesh_eV": 0.009}}, {"height_ang": -5.98, "segregation_energy_eV": {"r2SCAN": 0.007, "PBEsol": 0.008, "RPBE": 0.007}, "r2SCAN": {"without_the_guest": {"stacking": "cubic", "neighbours_ang": "12 Au at 2.917", "bader_charge_e": 0.0}, "neighbours_ang": "12 Au at 2.894", "move_off_the_site_ang": 0.0, "bader_charge_e": 1.07, "moment_muB": 2.43, "segregation_on_the_coarser_mesh_eV": 0.004}}, {"height_ang": -10.74, "segregation_energy_eV": {"r2SCAN": 0.002}, "r2SCAN": {"without_the_guest": {"stacking": "cubic", "neighbours_ang": "12 Au at 2.916", "bader_charge_e": 0.0}, "neighbours_ang": "12 Au at 2.894", "move_off_the_site_ang": 0.0, "bader_charge_e": 1.07, "moment_muB": 2.42, "segregation_on_the_coarser_mesh_eV": 0.002}}, {"height_ang": -13.12, "role": "the reference", "stands_at_eV": 0.0, "r2SCAN": {"without_the_guest": {"stacking": "cubic", "neighbours_ang": "12 Au at 2.916", "bader_charge_e": 0.0}, "neighbours_ang": "12 Au at 2.894", "move_off_the_site_ang": 0.0, "bader_charge_e": 1.07, "moment_muB": 2.42}}], "change_in_the_fault's_energy_for_each_percent_of_those_sites_mJ_per_m2": {"about": "It's an estimate for dilute guests spread at random, with no segregation. One part sums the energies on the 6 atomic planes of Au nearest the fault, and is uncertain by about 0.7, from the reference alone. The other is from the fault's own stress, as each per cent changes the lattice by −0.002%, taken as alike along all axes.", "r2SCAN": 4.6, "its_parts": {"from_the_sites": 4.6, "from_the_lattice": 0.0}}, "relaxation_volume_at_the_reference_from_the_cell's_pressure_r2SCAN_ang3": -0.1, "clean_fault_r2SCAN": {"energy_mJ_per_m2": 30.8, "expansion_along_the_normal_ang": 0.04, "volume_for_each_site_ang3": 17.57}, "perfect_crystal_r2SCAN": {"space_group": "Fm-3m (225)", "unstrained_cell_to_which_the_indices_refer": {"a_ang": 4.124, "b_ang": 4.124, "c_ang": 4.124, "alpha": 90.0, "beta": 90.0, "gamma": 90.0}, "bulk_modulus_at_fixed_shape_and_sites_GPa": 154}, "structures_r2SCAN": {"about": "The atoms are those nearest the guest, in Å from it, with z along the fault's normal.", "cell_ang": [[8.749, -5.051, 0.0], [0.0, 10.103, 0.0], [0.0, 0.0, 26.241]], "at_a_height_of_-1.2_ang": ["Mo 0.000 0.000 0.000", "Au 1.446 2.508 0.002", "Au 2.895 -0.002 0.002", "Au -1.449 -2.506 0.002", "Au 1.449 -2.506 0.002", "Au -2.895 -0.002 0.002", "Au -1.446 2.508 0.002", "Au 1.447 0.835 -2.378", "Au 0.000 -1.671 -2.378", "Au -1.447 0.835 -2.378", "Au 1.442 0.833 2.392", "Au 0.000 -1.665 2.392", "Au -1.442 0.833 2.392", "Au -2.927 -1.690 -2.398", "Au 2.927 -1.690 -2.398", "Au 0.000 3.379 -2.398", "Au -2.931 -1.692 2.416", "Au 2.931 -1.692 2.416", "Au 0.000 3.384 2.416", "Au 0.000 0.000 4.802", "Au 4.375 2.526 0.002", "Au 0.000 -5.051 0.002", "Au -4.375 2.526 0.002", "Au 2.915 3.367 -2.389", "Au 4.373 0.841 -2.389", "Au -1.458 -4.208 -2.389", "Au 1.458 -4.208 -2.389", "Au -4.373 0.841 -2.389", "Au -2.915 3.367 -2.389", "Au 2.912 3.365 2.407"], "at_the_reference": ["Mo 0.000 0.000 0.000", "Au 1.447 0.835 -2.362", "Au -1.447 -0.835 2.362", "Au 1.447 -0.835 2.362", "Au 0.000 -1.671 -2.362", "Au 0.000 1.671 2.362", "Au -1.447 0.835 -2.362", "Au 1.447 2.507 0.000", "Au 2.895 0.000 0.000", "Au -1.447 -2.507 0.000", "Au 1.447 -2.507 0.000", "Au -2.895 0.000 0.000", "Au -1.447 2.507 0.000", "Au 2.934 1.694 2.396", "Au -2.934 -1.694 -2.396", "Au 0.000 -3.388 2.396", "Au 2.934 -1.694 -2.396", "Au -2.934 1.694 2.396", "Au 0.000 3.388 -2.396", "Au -4.370 -0.836 2.379", "Au 2.910 3.367 -2.379", "Au -2.910 -3.367 2.379", "Au 4.370 0.836 -2.379", "Au -1.461 -4.203 -2.379", "Au 2.910 -3.367 2.379", "Au 1.461 -4.203 -2.379", "Au 4.370 -0.836 2.379", "Au -4.370 0.836 -2.379", "Au -1.461 4.203 2.379", "Au -2.910 3.367 -2.379"]}, "notes_on_the_results": {"doubts": ["In PBEsol the largest moments at the main sites are 1.09, 1.27, 1.22 and 1.1 μB, unlike r²SCAN's, so its energies are of another magnetic state."]}, "run_times": ["r²SCAN relaxation of the perfect crystal, in the DFT code (1 atoms): 12 s on 8 vCPUs (AMD EPYC).", "r²SCAN relaxation of a fault, with single points of it and of the perfect crystal, in the DFT code (11 atoms): 203 s on 16 vCPUs (AMD EPYC).", "a search of a guest's sites and forms on the learned potential PET-MAD (132 atoms): 44 s on 16 vCPUs (AMD EPYC).", "r²SCAN runs of the wide cell without a guest, in the DFT code, 2 runs (132 atoms): 135 to 225 s each on 16 vCPUs (AMD EPYC, Intel Xeon 6975P-C).", "r²SCAN relaxation and single point of a guest at one site, in the DFT code, 5 runs (132 atoms): 1,717 to 4,529 s each on 16 vCPUs (AMD EPYC, Intel Xeon, Intel Xeon 6975P-C).", "PBEsol search for the perfect crystal's volume, in the DFT code (1 atoms): 5 s on 8 vCPUs (AMD EPYC).", "PBEsol single points on r²SCAN's structures, in the DFT code, 4 runs (132 atoms): 667 to 1,434 s each on 16 vCPUs (AMD EPYC 9755, Intel Xeon 6975P-C).", "RPBE search for the perfect crystal's volume, in the DFT code (1 atoms): 5 s on 8 vCPUs (AMD EPYC).", "RPBE single points on r²SCAN's structures, in the DFT code, 4 runs (132 atoms): 449 to 1,060 s each on 16 vCPUs (AMD EPYC 9755)."]}